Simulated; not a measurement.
{"formula": "TiNbZn2", "space_group": "P4/mmm", "property": "magnetic moments under pressure", "method": {"name": "r²SCAN, from cells of slightly less and more volume with the shape and atoms relaxed, at 0 K", "program": "dft", "known_error": "In our tests of r²SCAN on three strongly magnetic metals, the net moment's fall with pressure was within 12% of the measured one in two of them, but three times too small in YFe₂, and in 29 crystals whose d ln m/d ln V was 1 or more, another meta-GGA found no magnetic order in half, and typically differed by a factor of two in the rest."}, "caution": "Some of these results are doubtful; see the notes after them.", "values": {"log_moment_slope_with_log_volume": null, "hydrostatic_bulk_modulus_GPa": 132}, "structure": {"cell": {"a": 3.983, "c": 3.904}, "sites": [["Ti", "1a", 0, 0, 0], ["Nb", "1c", 0.5, 0.5, 0], ["Zn", "2e", 0, 0.5, 0.5]], "relaxed_in": "r²SCAN", "starting_structure": "a calculated one from the Alexandria database"}, "ground_state": {"method": "r²SCAN", "program": "dft", "energy_above_hull_meV_per_atom": 31, "magnetic_order": "antiferromagnetic", "kind_of_order_is_decided_in_this_method": false}, "notes_on_the_results": {"notes": ["With 2% less and more volume (steps of 0.02 in ln V), and the shape and atoms relaxed, in the same magnetic order, the pressure changes by +2.72 and −2.57 GPa, which is a bulk modulus of 132 GPa. Each 1% of volume changes a by 0.33% and c by 0.34%.", "The integral of the spin density's size, which is 0.13 μB per atom, changes by −56.57% when squeezed and by +22.62% when stretched. Those make no single slope, as where the spin state changes. The squeezed side alone gives a d ln m/d ln V of 28.29 and the stretched side 11.31, and neither counts as a result.", "The remaining notes are on the crystal's structure and ground state.", "The magnetic order is undecided, since the lowest states are too close to rank with confidence. Only some starts reach its moments, and DFT often gives such a metal moments that the real one lacks, so this one's may not be real."]}, "run_times": {"this_property": ["r²SCAN relaxation in a fixed cell, 10 runs (8 atoms, 700 k-points, spin-polarised, 1 step): 18 to 33 s each on 16 vCPUs (AMD EPYC), summing to 3.9 min."]}}